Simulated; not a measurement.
{"formula": "SrPt2Ga2", "space_group": "P4/nmm", "property": "orbital make-up of the electronic states", "method": {"name": "r²SCAN, with Löwdin's projections of the states", "program": "our DFT code", "known_error": "In our tests on 61 crystals, our DFT code and VASP agreed within 0.05 eV on a centre and 1 point on a share nine times in ten, but another choice of orbitals often changes a share by 10 to 60% of itself, and typically moves a centre by 0.1 eV, or by 0.3 for an early metal's d and 0.7 for a metal's p."}, "notes": ["Our DFT code projects the states on free atoms' orbitals, made orthogonal by Löwdin's method, and our own script averages over energy, so counts and shares are approximate.", "A shell's centre is the mean energy of the middle 80% of its filled states, over all its element's atoms, and its marks are the means around their 10% and 90% points. Its count includes its share of the bonds, so a formally empty shell has one too.", "Energies are from the Fermi level, and states are counted down to −12 eV, or −17 for Ga 4s and Ga 4p. A shell may have gaps between its marks, so its centre is a mean and needn't be a level. Weight in a distant band can pull a mark far out, and the centre too.", "Densities of states are of both spins, and are converged to about 5%, except beside narrow peaks and in dips. Those at the Fermi level are averaged over about 0.1 eV, so beside a steep edge they take in its tail.", "The rest of the states lies in shells that aren't named, such as most elements' outer s, or in no orbital, as between the atoms. Most metals' empty p shells aren't projected on, so their neighbours' counts and shares take in part of that weight.", "The empty d shell of Sr is projected on for the shares, and not for the counts.", "The d shell of Sr is wide enough to take in part of the neighbours' states, so its weight at the Fermi level can be too high.", "These states are calculated without spin–orbit coupling, which would split Pt 5d."], "structure": {"origin_choice": 2, "cell": {"a": 4.42, "c": 10.131}, "sites": [["Sr", "2c", 0.25, 0.25, 0.2465], ["Pt", "2a", 0.75, 0.25, 0], ["Pt", "2c", 0.25, 0.25, 0.6278], ["Ga", "2b", 0.75, 0.25, 0.5], ["Ga", "2c", 0.25, 0.25, 0.877]], "relaxed_in": "r²SCAN", "starting_structure": "a calculated one from the Alexandria database"}, "values": {"filled_shells": {"Pt 5d": {"electrons_per_atom": 9.1, "centre_eV": -3.53, "lower_mark_eV": -5.1, "upper_mark_eV": -2.2}, "Ga 4s": {"electrons_per_atom": 1.3, "centre_eV": -6.74, "lower_mark_eV": -9.0, "upper_mark_eV": -1.5}, "Ga 4p": {"electrons_per_atom": 2.2, "centre_eV": -3.39, "lower_mark_eV": -6.5, "upper_mark_eV": -0.5}}, "states_at_the_fermi_level_per_eV_per_atom": 0.48, "mean_states_per_eV_per_atom_in_ranges_from_the_fermi_level": {"−1.5 to 0 eV": 0.36, "−0.3 to 0 eV": 0.49, "0 to 0.3 eV": 0.51, "0 to 1.5 eV": 0.43}, "shares_at_the_fermi_level_percent": {"Ga 4p": 38, "Pt 5d": 29, "Sr 4d": 16, "Ga 4s": 6, "the rest": 10}, "states_at_the_fermi_level_per_eV_per_atom_of_its_element": {"Sr 4d": 0.39, "Pt 5d": 0.35, "Ga 4s": 0.075, "Ga 4p": 0.46}}, "ground_state": {"method": "r²SCAN", "program": "our DFT code", "energy_above_hull_meV_per_atom": 0, "magnetic_order": "none"}, "notes_on_the_results": {"notes": ["Within 1.5 eV of the Fermi level the density of states, per eV and atom and averaged over about 0.1 eV, is highest (0.51) at +0.15 eV. Within 1.5 eV of the Fermi level it is lowest (0.25) at −1.25 eV."]}, "run_times": {"this_property": ["Our DFT code, r²SCAN single point with density of states, 2 runs (10 atoms, 256 k-points, 1,575-point k-mesh for the density of states): 19 to 23 s each on 16 vCPUs (AMD EPYC).", "Of these, the runs added for the analysis of the shells (methods run: r²SCAN) used 5.1 vCPU-minutes.", "Of these, the runs added for the analysis of the Fermi level (methods run: r²SCAN) used 6.1 vCPU-minutes.", "A calculation may also rest on runs that weren't added for it."]}}